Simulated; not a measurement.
{"formula": "HfO2", "space_group": "P4_2/nmc", "property": "point defect", "of": {"defect": "interstitial As"}, "method": {"name": "r²SCAN supercell at one k-point, searched from several starting structures in PBEsol, corrected for its size, and set against HSE06's band edges", "program": "VASP 6.6.1, with our DFT code for the band edges and the permittivity, and pydefect 0.10.1 for the correction", "known_error": "This sort of defect wasn't checked systematically, but donors' levels deeper than 0.1 eV were 0.4 eV from measured ones on average, and anion vacancies' 0.6 eV; formation energies were 0.5 eV off for Schottky and Frenkel pairs, nearly all in halides, and a like calculation of neutral oxygen vacancies was 0.8 eV off."}, "notes": ["Charges from +5 to −3 were calculated, in a supercell of 60 atoms whose images lie 9.5 Å apart. There, at one mean-value k-point, away from Γ, VASP relaxed 30 defect structures with PBEsol, and then, with r²SCAN, the best at each charge that the defect held. A relaxation stops, often at its first step in the second functional, once it is predicted to gain under 4 meV more in the first or 8 meV in the second, and that gain is counted. One that runs out of steps may have up to 50 meV left. The size correction (after Kumagai and Oba) uses a static permittivity of 17 to 174 by axis.", "Each charge's spin was chosen at a k-point that splits degenerate levels, and in PBEsol unless another came close there, so a higher one may be the true one. Only its likeliest places were calculated, so a lower one may have been missed. Only the nearest neighbours are listed, so longer bonds may be left out.", "The remaining notes are on the crystal's structure and ground state.", "The gap in r²SCAN is typically 20 to 30% too narrow, by our tests."], "caution": "Some of these results are doubtful; see the notes after them.", "structure": {"origin_choice": 2, "cell": {"a": 3.577, "c": 5.203}, "sites": [["Hf", "2a", 0.75, 0.25, 0.75], ["O", "4d", 0.25, 0.25, 0.0539]], "relaxed_in": "r²SCAN", "starting_structure": "a calculated one from the Materials Project"}, "values": {"stable_charges": null, "transition_levels": null, "formation_energy_with_fermi_level_at_valence_band_top_eV": null, "formation_energy_with_fermi_level_in_mid_gap_eV": null}, "ground_state": {"method": "r²SCAN", "program": "our DFT code", "energy_above_hull_meV_per_atom": 48, "magnetic_order": "none"}, "notes_on_the_results": {"notes": ["The band edges are HSE06's, by our DFT code, 6.4 eV apart. Aligned by the mean electrostatic potential, HSE06's valence-band top lies 0.68 eV below r²SCAN's, and its conduction-band bottom 0.44 eV above r²SCAN's, whose gap is 5.25 eV with the supercell's settings. These values leave out spin–orbit coupling, which hardly changes the ground state's gap. Unless it is said below, a deep level stays put while those edges move, so its depth changes by that edge's shift.", "The defect's levels aren't settled, since at a charge of +5, +1, −1, −2 and −3 the whole cell rearranged. Started from the same rearrangement, the perfect supercell gains nothing that matters in PBEsol, so the rearrangement is the defect's own, and reaches too far for this cell.", "The study goes on without counting those runs of the defect, so none of the numbers below is settled. That leaves no calculated state at a charge of −2, though one there may be stable. It may lie far lower, so any formation energy below may be far too high, and any charge beyond those that were calculated is a guess. As the Fermi level rises through the gap, the defect's charge goes from +5 to +4, then +3, then −1, then −3. (+5/+4) lies 0.96 eV above the valence-band top and 5.41 eV below the conduction-band bottom. (+4/+3) lies 2.00 eV above the valence-band top and 4.37 eV below the conduction-band bottom. (+3/−1) lies 3.78 eV above the valence-band top and 2.59 eV below the conduction-band bottom. It takes more than one electron at once (negative U), and there the charge +2 lies 1.21 eV higher, +1 lies 0.35 eV higher and 0 lies 0.46 eV higher. (−1/−3) isn't settled: at a charge of −2, a state that holds its hole may be missing. Whatever that state's energy, the charges −1 and −3 cross 4.49 eV above the valence-band top and 1.88 eV below the conduction-band bottom. The charge of −1 may not be stable at all, since the state at a charge of −2 may lie lower.", "At a charge of −3, it has 6 Hf at 2.57 to 2.80 Å and 8 O at 2.61 to 2.70 Å, and 4 O atoms have moved 0.7 to 0.9 Å away from it. At a charge of −1, it has 1 O at 1.84 Å, and one O atom has moved 1.0 Å away from it. At a charge of +3, it has 4 O at 1.77 to 1.99 Å, and one Hf atom has moved 1.6 Å away from it. At a charge of +4, with one unpaired electron and 80% of the atoms' spin on one As and four O, it has 4 O at 1.77 to 1.86 Å, and one Hf atom has moved 1.5 Å away from it. At a charge of +5, it has 5 O at 1.68 to 1.95 Å, and 2 O atoms have moved 0.8 to 1.0 Å away from it.", "Formation energy, not settled: 5.88 eV with the Fermi level in mid-gap (−6.64 eV at the valence-band top and 1.30 eV at the conduction-band bottom), under the conditions of growth that favour the defect most, with a chemical potential, counted from the element at 0 K, of 0.00 eV for As, in equilibrium with elemental As. Where the energy is below zero, the defect would form until it had moved the Fermi level.", "At a charge of −1 the defect can capture a hole from the valence-band top, which frees 3.31 eV. Its luminescence isn't settled, since its levels aren't, so these numbers are only for information. The atoms then move, by 5.1 amu^½ Å in mass-weighted distance, and give 1.01 eV to phonons, so the emission peaks at 2.30 eV. Of that relaxation, 0.44 eV is the correction for the cell's size, mostly for the ions' polarisation beyond it. The motion and its forces are only those within the cell. By the forces that set off that motion, the phonons' mean energy is 51 meV, and so the Huang–Rhys factor is 20. That makes the band 0.54 eV wide at half its height in the cold, and 0.62 eV at 300 K. The two states' parabolas cross 1.3 eV up, which is the classical barrier to capture without light. Any error in HSE06's gap passes into these energies. This capture is at the level (0/−1), 3.31 eV above the valence-band top and 3.05 eV below the conduction-band bottom. That isn't among the levels above, since the state at a charge of 0 misses being stable by 0.46 eV where it comes nearest. In that state, with one unpaired electron and 55% of the atoms' spin on one As and one Hf, it has 1 O at 1.83 Å, and one O atom has moved 0.9 Å away from it.", "At a charge of +5, +1, −1, −2 and −3 at least one starting structure didn't settle, or rearranged the whole cell, and is left out. At a charge of +5 the correction for the cell's size is 1.8 eV. It takes the charge as a point, and hasn't been tested here at so high a charge, so what rests on that state is less sure than usual.", "These further numbers aren't settled. States at a charge of +5, +1, −1, −2 and −3 aren't counted, since the whole cell rearranged. If they are counted, then by r²SCAN's own states, at +5, +4, +3, +2, +1, 0, −1, −2 and −3, (+5/+3) lies 3.10 eV above the valence-band top, the metastable (−2/−3) lies 3.00 eV below the conduction-band bottom, (+3/−1) lies 2.74 eV below the conduction-band bottom, (−1/−3) lies 2.23 eV below the conduction-band bottom, the uncounted state at a charge of +1 misses being stable by 0.30 eV and the uncounted state at a charge of −2 misses being stable by 0.77 eV.", "No functional gave this defect settled charges or levels, so there are none to compare.", "The remaining notes are on the crystal's structure and ground state.", "The crystal lies 48 meV per atom above another structure of this formula, a measured one (COD 1528988) in space group P2_1/c."]}, "run_times": {"this_property": ["Our DFT code, r²SCAN single point (6 atoms, 150 k-points): 5 s on 4 vCPUs (AMD EPYC).", "Our DFT code, HSE06 single point with band energies (6 atoms, 72 k-points, bands at 3 k-points): 16 s on 16 vCPUs (AMD EPYC).", "Our DFT code, r²SCAN single point with band energies (6 atoms, 256 k-points, bands at 4 k-points): 7 s on 4 vCPUs (AMD EPYC).", "Our DFT code, r²SCAN DFPT Γ-point phonons, permittivity and Born charges with their ground state (6 atoms, 150 k-points, further k-points of its own for the field's response): 28 s on 4 vCPUs (AMD EPYC).", "pydefect, finite-size charge corrections, 44 runs: 2 to 4 s each on 4 vCPUs, summing to 1.9 min.", "Its runs, timed or not, include those on the perfect crystal, and any on an element, but not those behind its hull of competing phases."]}}